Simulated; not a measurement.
{"material": "amorphous La₅₃Al₃₄Ta₁₃ oxide", "family": "amorphous high-κ oxides", "design": {"base": "La", "second": "Al", "second_percent": 34, "third": "Ta", "third_percent": 13, "fourth": null, "fourth_percent": 0, "nitrogen": 0}, "nominal_atomic_percent": {"Al": 12.93, "La": 20.15, "O": 61.98, "Ta": 4.94}, "method": "One cell of this glass, which learned potentials quenched from the melt and DFT then relaxed. One cell's values scatter about the glass's. Springs kept the hot anions from pairing. So fast a quench leaves more disorder than a real glass has, and the composition may really crystallise or unmix. VASP then calculated the cells in r²SCAN+rVV10 at one k-point, without spin. A cell counts as relaxed if no force is over 0.15 eV/Å. A learned potential proposes how the ions follow a strain or a field, and directions in which it slides are pinned. That can leave one cell's modulus a fifth too high. The moduli are Voigt's averages, an upper bound. Neighbours are counted within 1.32 times the cation's usual distance to its three nearest anions, and their means are over the cations. The mean bond length averages each kind of bond's median. The formation energy is from the elements' crystals and molecules, whose runs had their own cutoff and k-meshes, with no correction. The electrons' responses are plain r²SCAN's. The spectrum is of independent electrons on a finer mesh, with the empty bands raised by HSE06's shift. Tauc's line is fitted where α is 30,000 to 200,000 per cm, and no gap is given where it ends well below the cells' lowest transitions. The index is at 633 nm, from ε∞ in a finite field, with that spectrum's dispersion.", "check_against_measurements": {"summary": "Against measurements on dense films and bulk glasses of oxides and oxynitrides, this method's mean error, and its root-mean-square error in a change, were: density 1% low and 5% (45 cases); Young's modulus 18% low and 21% (29 cases); index 1% high and 3% (34 cases); dielectric constant κ 3% low and 37% (76 cases); Tauc gap 13% low and 23% (31 cases, and 1 with no value). Over amorphous materials of all sorts, they were 1% high and 2% for 50 bond lengths, and 1% high and 13% for 53 coordination numbers. No formation energy or thermal conductivity was compared.", "properties": {"density": {"bar": "met", "least_change_taken_as_resolved": "12%"}, "Young's modulus": {"bar": "missed, with an error in a change of 21% (23% among films), against a bar of 11% and 64% for predicting no change", "least_change_taken_as_resolved": "26%"}, "refractive index": {"bar": "missed, with an error in a change of 4.1% among films, against a bar of 3.5% and 19% for predicting no change", "least_change_taken_as_resolved": "7%"}, "dielectric constant κ": {"bar": "missed, with an error in a change of 37% (45% among films), against a bar of 15% and 90% for predicting no change", "least_change_taken_as_resolved": "57%"}, "Tauc gap": {"bar": "missed, with an error in a change of 23%, against a bar of 9% and 39% for predicting no change", "least_change_taken_as_resolved": "26%"}, "mean bond length": {"bar": "missed, with an error in a change of 2.7% among films, against a bar of 2% and 22% for predicting no change", "least_change_taken_as_resolved": "4%"}, "mean coordination number": {"bar": "missed, with an error in a change of 13% (15% among films), against a bar of 10% and 69% for predicting no change", "least_change_taken_as_resolved": "17%"}}}, "known_limit": "In the comparison with measurements, five of nine films with much La or Zr had a calculated κ of 1.6 to 1.8 times the measured one, though two of LaLuO₃ had a third too little. So a rise in κ that comes from adding either may not be real.", "atoms_in_the_cell": {"Al": 13, "La": 20, "O": 62, "Ta": 5}, "density_g_per_cm3": 5.564, "youngs_modulus_gpa": 87.875, "mean_coordination": 5.895, "mean_bond_length_angstrom": 2.255, "formation_energy_ev_per_atom": -3.478, "static_dielectric_constant": 17.278, "refractive_index": 1.927, "tauc_gap_ev": 5.331, "bulk_modulus_gpa": 73.497, "shear_modulus_gpa": 33.779, "electronic_dielectric_constant": 3.612, "hse06_gap_between_levels_at_gamma_ev": 5.113, "failures": [], "structure_from_the_learned_potential": {"cubic_cell_side_angstrom": 11.429, "positions_angstrom": {"Al": [[0.652, 9.268, 10.801], [3.277, 9.548, 0.614], [8.404, 2.648, 7.561], [1.033, 9.094, 7.894], [7.646, 9.422, 4.697], [9.5, 4.581, 6.281], [3.998, 1.681, 5.81], [4.824, 5.67, 9.482], [9.924, 3.811, 3.304], [0.535, 6.042, 1.979], [5.283, 10.384, 4.095], [5.276, 8.129, 2.316], [10.142, 6.999, 4.222]], "La": [[3.834, 5.56, 3.243], [6.905, 4.697, 1.314], [5.33, 4.23, 6.703], [5.267, 2.527, 10.248], [7.01, 1.989, 3.883], [1.874, 6.331, 10.525], [7.879, 5.223, 9.132], [9.716, 11.148, 9.71], [10.81, 0.286, 2.48], [1.781, 3.254, 8.101], [10.651, 0.244, 6.08], [10.373, 3.95, 0.066], [1.241, 3.036, 4.544], [4.533, 8.067, 6.84], [7.062, 6.328, 4.631], [1.555, 1.482, 11.209], [6.717, 11.26, 7.238], [6.287, 9.733, 10.507], [1.945, 8.979, 4.046], [9.018, 8.317, 7.219]], "O": [[4.907, 8.999, 0.878], [5.7, 2.06, 5.741], [7.838, 0.082, 11.133], [0.087, 7.245, 3.178], [8.374, 5.911, 6.684], [3.856, 7.011, 9.902], [2.04, 5.671, 4.886], [11.295, 4.442, 2.396], [1.873, 8.561, 0.387], [10.926, 9.93, 7.68], [5.878, 4.893, 10.672], [10.268, 1.503, 0.39], [8.69, 5.66, 0.076], [0.362, 10.68, 4.235], [0.578, 10.992, 10.496], [3.034, 1.533, 9.361], [6.101, 4.18, 3.662], [10.41, 9.141, 11.402], [8.875, 0.994, 7.802], [5.059, 9.705, 8.372], [0.825, 1.88, 6.439], [8.718, 8.009, 4.13], [6.805, 8.497, 6.058], [9.381, 7.173, 9.367], [0.958, 3.577, 10.362], [1.614, 5.673, 7.97], [3.189, 1.581, 4.241], [3.707, 1.874, 0.912], [3.574, 10.601, 10.665], [2.704, 10.582, 1.992], [0.811, 8.215, 9.389], [10.817, 7.23, 5.858], [8.531, 0.668, 2.431], [9.551, 3.897, 8.061], [5.045, 0.259, 2.937], [8.011, 9.847, 8.778], [6.699, 11.036, 4.891], [4.116, 0.473, 7.029], [11.306, 4.62, 6.094], [5.628, 0.503, 9.349], [2.29, 10.255, 8.09], [3.657, 7.813, 2.981], [6.47, 2.256, 1.228], [8.476, 3.139, 5.828], [3.263, 3.242, 6.228], [5.869, 6.168, 8.157], [8.259, 3.018, 10.831], [2.182, 5.688, 1.531], [6.853, 3.149, 8.26], [7.804, 8.213, 0.152], [8.915, 10.183, 5.702], [4.871, 6.219, 5.387], [10.528, 2.263, 3.971], [3.959, 9.736, 5.015], [6.281, 9.058, 3.419], [8.757, 3.384, 2.087], [9.453, 5.276, 4.256], [1.417, 1.54, 2.277], [1.756, 8.081, 6.551], [5.911, 6.521, 2.36], [11.115, 6.444, 0.435], [4.031, 4.187, 8.874]], "Ta": [[9.428, 7.469, 11.182], [0.997, 6.22, 6.308], [3.317, 0.9, 2.437], [3.738, 11.188, 8.793], [8.189, 1.59, 0.755]]}}, "structure_relaxed_by_dft": {"cubic_cell_side_angstrom": 11.446, "positions_angstrom": {"Al": [[0.665, 9.287, 10.782], [3.306, 9.556, 0.602], [8.412, 2.663, 7.557], [1.062, 9.053, 7.887], [7.651, 9.434, 4.721], [9.491, 4.604, 6.266], [3.984, 1.647, 5.81], [4.825, 5.671, 9.462], [9.941, 3.819, 3.33], [0.557, 6.06, 1.994], [5.291, 10.392, 4.11], [5.29, 8.134, 2.329], [10.146, 7.002, 4.24]], "La": [[3.841, 5.565, 3.288], [6.923, 4.745, 1.324], [5.345, 4.2, 6.695], [5.272, 2.535, 10.279], [6.963, 2.004, 3.863], [1.879, 6.352, 10.512], [7.905, 5.22, 9.165], [9.752, 11.174, 9.699], [10.817, 0.289, 2.466], [1.789, 3.25, 8.105], [10.661, 0.247, 6.07], [10.404, 4.004, 0.101], [1.252, 3.008, 4.541], [4.502, 8.048, 6.993], [7.035, 6.377, 4.686], [1.56, 1.501, 11.231], [6.751, 11.266, 7.238], [6.331, 9.817, 10.565], [1.974, 9.02, 4.087], [9.031, 8.329, 7.237]], "O": [[4.923, 8.952, 0.859], [5.698, 1.999, 5.77], [7.858, 0.162, 11.112], [0.089, 7.245, 3.207], [8.378, 5.94, 6.697], [3.811, 7.038, 9.689], [2.016, 5.578, 4.855], [11.315, 4.461, 2.422], [1.907, 8.573, 0.322], [11.007, 9.955, 7.66], [5.839, 4.948, 10.717], [10.279, 1.539, 0.37], [8.697, 5.716, 0.104], [0.344, 10.695, 4.223], [0.614, 11.015, 10.478], [3.013, 1.509, 9.374], [6.054, 4.192, 3.722], [10.452, 9.187, 11.404], [8.903, 1.01, 7.802], [5.156, 9.742, 8.411], [0.836, 1.855, 6.456], [8.728, 8.024, 4.159], [6.807, 8.529, 6.1], [9.33, 7.219, 9.407], [0.931, 3.579, 10.367], [1.564, 5.652, 7.962], [3.212, 1.581, 4.22], [3.727, 1.872, 0.9], [3.656, 10.641, 10.715], [2.72, 10.564, 1.99], [0.757, 8.191, 9.388], [10.814, 7.206, 5.881], [8.536, 0.702, 2.411], [9.548, 3.927, 8.044], [5.064, 0.237, 2.929], [8.055, 9.876, 8.824], [6.719, 11.05, 4.883], [4.033, 0.452, 7.04], [11.297, 4.585, 6.062], [5.628, 0.54, 9.332], [2.438, 10.048, 8.175], [3.672, 7.825, 2.999], [6.481, 2.309, 1.215], [8.449, 3.156, 5.821], [3.272, 3.222, 6.223], [5.911, 6.137, 8.163], [8.275, 3.119, 10.863], [2.197, 5.695, 1.515], [6.863, 3.148, 8.275], [7.84, 8.304, 0.226], [8.902, 10.204, 5.75], [4.841, 6.246, 5.455], [10.546, 2.258, 3.975], [3.958, 9.776, 5.036], [6.286, 9.056, 3.446], [8.773, 3.403, 2.106], [9.444, 5.287, 4.271], [1.429, 1.521, 2.27], [1.754, 8.042, 6.522], [5.939, 6.532, 2.408], [11.14, 6.474, 0.452], [4.024, 4.183, 8.893]], "Ta": [[9.438, 7.519, 11.227], [0.977, 6.178, 6.277], [3.33, 0.878, 2.418], [3.77, 11.195, 8.816], [8.221, 1.651, 0.746]]}}, "run_times": ["melt and quench on the learned potential PET-MAD-S 1.6 (with VASP's single points, to correct its pressure), 6 runs (100 atoms): 7,622 to 12,907 s each on 4 vCPUs (AMD EPYC).", "r²SCAN+rVV10 relaxation in VASP, 6 runs (100 atoms): 315 to 1,839 s each on 16 vCPUs (AMD EPYC, Intel Xeon).", "r²SCAN response to a field in VASP, 4 runs (100 atoms): 1,357 to 3,608 s each on 16 vCPUs (AMD EPYC, Intel Xeon).", "r²SCAN+rVV10 force constants in VASP, 4 runs (100 atoms): 641 to 1,979 s each on 16 vCPUs (AMD EPYC, Intel Xeon).", "r²SCAN+rVV10 elastic constants in VASP, 5 runs (100 atoms): 1,495 to 2,556 s each on 16 vCPUs (AMD EPYC, Intel Xeon).", "HSE06 levels in VASP, 4 runs (100 atoms): 283 to 1,109 s each on 16 vCPUs (AMD EPYC, Intel Xeon).", "r²SCAN optical spectrum in VASP, 4 runs (100 atoms): 872 to 987 s each on 16 vCPUs (AMD EPYC, Intel Xeon).", "r²SCAN+rVV10 elastic constants in VASP, with no result: 1,676 s on 16 vCPUs (AMD EPYC)."]}